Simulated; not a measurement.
{"formula": "YCu2ScO4", "space_group": "P-3m1", "property": "relaxed structure and formation energy", "method": {"name": "r²SCAN", "program": "dft", "known_error": "On oxides and halides in our tests, it missed measured formation enthalpies by 0.07 eV per atom and volumes by 1% on average. Its competing phases and elements may have used one too. Put on one zero, their energies agreed within 0.13 meV per atom in nine of ten, but about one magnetic run in fifty ended in another state."}, "notes": ["A learned potential took the relaxation's first steps, and DFT finished it. No distortion of lower symmetry was looked for, except any that an order of spins or orbitals brings, so the crystal may be unstable against one.", "The hull is built from a list of measured and predicted phases of these elements, in the same method. Most of those were relaxed by a learned potential and then loosely by DFT, which in a few left the potential's cell as it was.", "In our tests the cohesive energies of 22 transition metals missed by 0.4 eV per atom on average, and a compound carries its elements' errors in proportion.", "A label such as O1 counts that element's sites, in the structure's order.", "Our list of phases has no other structure of this formula, so none was compared.", "r²SCAN binds monovalent Cu in oxides too weakly against divalent Cu and the metal, by about 0.1 eV for each Cu atom in our test against measurement. So it makes Cu₂O unstable against CuO and Cu, though the real one is stable.", "r²SCAN puts Cu's and Ag's filled d levels too high, so such a compound's gap is typically 0.8 to 1.5 eV too narrow, and can close."], "structure": {"cell": {"a": 3.381, "c": 11.348}, "sites": [["Y", "1a", 0, 0, 0], ["Cu", "2d", "1/3", "2/3", 0.2569], ["Sc", "1b", 0, 0, 0.5], ["O", "2d", "1/3", "2/3", 0.0969], ["O", "2d", "1/3", "2/3", 0.4165]], "relaxed_in": "r²SCAN", "before_relaxation": {"source": "a calculated one from the Open Quantum Materials Database", "space_group": "P-3m1", "cell": {"a": 3.342, "c": 11.453}, "sites": [["Y", "1a", 0, 0, 0], ["Cu", "2d", "1/3", "2/3", 0.2574], ["Sc", "1b", 0, 0, 0.5], ["O", "2d", "1/3", "2/3", 0.0988], ["O", "2d", "1/3", "2/3", 0.4156]]}}, "values": {"formation_energy_eV_per_atom": -2.551, "energy_above_hull_meV_per_atom": 59, "cohesive_energy_eV_per_atom": 5.96, "band_gap_eV": 2.67, "gap_is_direct": false, "least_direct_gap_eV": 2.7, "density_g_per_cm3": 4.8, "volume_Å3_per_atom": 14.04, "magnetic_order": "none", "dimensions_of_bonding": 3, "is_polar": false, "nearest_neighbours_Å": {"Cu–O": 1.81, "Sc–O": 2.17, "Y–O": 2.24}, "neighbours": {"Y": "6 O at 2.24 Å [YO₆ octahedron, angles 82 to 98°]", "Cu": "2 O at 1.81 and 1.82 Å (180° apart)", "Sc": "6 O at 2.17 Å [ScO₆ octahedron, angles 78 to 102°]", "O1": "1 Cu at 1.82 Å and 3 Y at 2.24 Å", "O2": "1 Cu at 1.81 Å and 3 Sc at 2.17 Å"}, "shortest_distances_of_other_pairs_Å": {"Cu–Sc": 3.38, "Y–Y": 3.38, "Cu–Cu": 3.38, "Sc–Sc": 3.38, "Y–Cu": 3.51}, "lowest_mixture_of_other_formulas": [{"formula": "Y3ScO6", "space_group": "R-3", "share_of_atoms": 0.417, "formation_energy_eV_per_atom": -3.873, "structure_is_by_analogy": true}, {"formula": "CuO", "space_group": "C2/c", "share_of_atoms": 0.25, "formation_energy_eV_per_atom": -0.771, "structure_is_from": "the Materials Project"}, {"formula": "Sc2O3", "space_group": "Ia-3", "share_of_atoms": 0.208, "formation_energy_eV_per_atom": -3.857, "structure_is_from": "the Materials Project"}, {"formula": "Cu", "share_of_atoms": 0.125}], "energy_above_that_mixture_meV_per_atom": 59}, "notes_on_the_results": {"notes": ["Through its 6 O, Y shares edges with 6 Y. Through its 6 O, Sc shares edges with 6 Sc. That count leaves out Cu.", "The formation energy is relative to hcp Y (ferromagnetic in r²SCAN, unlike the real metal; the moments lower that metal by about 40 meV per Y atom), fcc Cu, hcp Sc (ferromagnetic in r²SCAN, unlike the real metal; the moments lower that metal by about 40 meV per Sc atom) and O₂ molecules.", "No moments survive from a start with parallel spins.", "The band gap is indirect, from H to M. The least direct gap lies at M."]}, "run_times": {"relaxation_and_ground_state": ["The learned potential PET-MAD, first guess at the structure, which DFT may not use (8 atoms): 11 s on 4 vCPUs (AMD EPYC).", "r²SCAN single point, 2 runs (8 atoms): 7 s (98 k-points, spin-polarised) and 9 s (450 k-points) on 4 vCPUs (AMD EPYC).", "r²SCAN relaxation (8 atoms, 98 k-points, 4 steps): 7 s on 4 vCPUs (AMD EPYC).", "r²SCAN single point with band energies, 2 runs (8 atoms, 98 k-points): 6 s (bands at 22 k-points) and 10 s (bands at 71 k-points) on 4 vCPUs (AMD EPYC).", "Together these used 3.3 vCPU-minutes."]}}